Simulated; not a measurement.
{"formula": "Sc2PdAu", "space_group": "P4/mmm", "property": "plasma frequency and Fermi velocity", "method": {"name": "r²SCAN", "program": "The DFT code and BoltzTraP2 26.3.1", "known_error": "In our tests on 28 metals, its plasma frequencies missed the measured ones by 13% in the median and were mostly too high, most of all in the magnets Fe and FeSn, at 1.7 and 2.6 times the measured."}, "notes": ["BoltzTraP2 interpolated the bands from 1617 irreducible k-points. The sums over the Fermi surface are at 300 K, without spin–orbit coupling. The plasma frequency is Drude's, unscreened. All electrons are taken to have one mean free path λ, which isn't calculated. Correlations that make electrons heavier are left out."], "values": {"plasma_frequency_eV": 6.14, "rms_fermi_velocity_1e5_m_per_s": 6.31, "resistivity_times_mean_free_path_1e-16_ohm_m2": 8.56, "lowest_plasma_frequency_eV": 6.09, "highest_plasma_frequency_eV": 6.25, "resistivity_times_mean_free_path_along_best_axis_1e-16_ohm_m2": 8.53, "resistivity_times_mean_free_path_along_worst_axis_1e-16_ohm_m2": 8.62}, "structure": {"cell": {"a": 3.338, "c": 6.688}, "sites": [["Sc", "2g", 0, 0, 0.2428], ["Pd", "1c", 0.5, 0.5, 0], ["Au", "1d", 0.5, 0.5, 0.5]], "relaxed_in": "r²SCAN", "starting_structure": "a calculated one from the Alexandria database"}, "ground_state": {"method": "r²SCAN", "program": "dft", "energy_above_hull_meV_per_atom": 8, "magnetic_order": "none"}, "notes_on_the_results": {"notes": ["The plasma frequency is 6.09 eV in the ab plane and 6.25 along c, with a root mean square of 6.14. On their own k-mesh, these sums have 0.68 states per eV and atom at the Fermi level.", "The resistivity times λ is 8.53 × 10⁻¹⁶ Ω m² in the ab plane and 8.62 along c, with a harmonic mean of 8.56."]}, "run_times": {"this_property": ["r²SCAN single point with band energies, 6 runs (4 atoms, 576 k-points): from 11 s (bands at 105 k-points) to 18 s (bands at 320 k-points) on 4 vCPUs (AMD EPYC), summing to 93 s.", "r²SCAN single point with band energies (4 atoms, 576 k-points, bands at 1,617 k-points): 11 s on 16 vCPUs (AMD EPYC).", "BoltzTraP2, band interpolation and Boltzmann transport, 4 runs (4 atoms, 4 bands): from 13 s (105 irreducible k-points) to 31 s (1,617 irreducible k-points) on 4 vCPUs (AMD EPYC), summing to 78 s.", "Together these used 14 vCPU-minutes."]}}